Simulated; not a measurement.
{"formula": "HfZrSb", "space_group": "I4/mmm", "property": "Bader charges", "method": {"name": "r²SCAN, with Bader's analysis of the density", "program": "our DFT code", "known_error": "In our tests on over 100 crystals, our DFT code's and VASP's mean charges of an element differed by 0.01 e in the median, and by about 0.3 e at most, in perchlorates, where our DFT code's match a calculation with all the electrons."}, "notes": ["A Bader charge is not an oxidation state: in a salt it's usually smaller, and in an alloy it also counts how the atoms share the space.", "Our own script averages the atoms' charges, and gives any maximum of the density on a bond between two like atoms of a non-metal or metalloid to those atoms.", "Electrons between the atoms, as in an electride, count as an atom's unless the density has a maximum there.", "The values leave out spin–orbit coupling."], "structure": {"cell": {"a": 4.136, "c": 15.623}, "sites": [["Hf", "4e", 0, 0, 0.1741], ["Zr", "4c", 0, 0.5, 0], ["Sb", "4e", 0, 0, 0.359]], "relaxed_in": "r²SCAN", "starting_structure": "a calculated one from the Alexandria database"}, "values": {"mean_charges_e": {"Hf": 1.12, "Zr": 0.71, "Sb": -1.84}, "mean_basin_volumes_Å3": {"Hf": 18.4, "Zr": 17.4, "Sb": 31.0}}, "ground_state": {"method": "r²SCAN", "program": "our DFT code", "energy_above_hull_meV_per_atom": 61, "magnetic_order": "none"}, "notes_on_the_results": {"notes": ["The remaining notes are on the crystal's structure and ground state.", "Another structure of this formula, one from Alexandria in space group Pnma, lies 57 meV per atom below the crystal."]}, "run_times": {"this_property": ["Our DFT code, r²SCAN single point with Bader charges (6 atoms, 800 k-points): 42 s on 4 vCPUs (Intel Xeon)."]}}